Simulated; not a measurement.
{"molecule": "GaCl2(NHtBu)", "what": "The cross section and rate for the ionisation of (tert-butylamido)dichlorogallium by electrons, with its polarisability, in the gas", "formula": "C4H10Cl2GaN", "ligands": {"NHtBu": "tert-butylamido"}, "about": "Each species is calculated as one molecule in vacuum, in its lowest form found. Molecules are chosen to fill series, and some have never been made.", "series": ["The ions of MCl2(NHtBu), in the gas", "The ions of Ga(NHtBu)X2, in the gas", "The ions of GaCl2X, in the gas"], "method": {"structure": "The lowest form found of the neutral, a singlet, from starts that the learned potential OrbMol-v2 proposed. It was relaxed in ωB97X-D3(BJ), in PySCF.", "cross_section": "The binary-encounter-Bethe (BEB) model of Kim and Rudd (Phys. Rev. A 50, 3954), a formula with no fitted constant, on the binding and kinetic energies of Hartree–Fock orbitals from PySCF 2.15.1. Those are in def2-TZVP. The level with the largest share (99%) of the orbital that ωB97X-D3(BJ)'s ion lacks is moved to ωB97M-V's vertical ionisation energy, as is any that lies above that, and the others keep Hartree–Fock's energies, which are often too deep. The rates depend strongly on those levels, so they're rougher than the peak. It's the total over all the ions that a collision gives, but leaves out excitation followed by autoionisation. Orbitals of like energies are listed together. Atoms beyond Ne have that basis uncontracted, and SBKJC core potentials, after Huo and Kim (Chem. Phys. Lett. 319, 576). Ionisation from those cores is left out.", "on_G₀W₀'s_levels": "The same sum, on ωB97X-D3(BJ)'s orbitals in that basis, with their binding energies from PySCF's G₀W₀ (density-fitted, by analytic continuation), and with no level moved. Each estimates a band of the photoelectron spectrum, without spin–orbit coupling, though beyond about 20 eV a real band often breaks up into satellites. Levels that DFT puts deeper than 40 eV only keep DFT's energies, and are marked so. A level's make-up is Löwdin's, in the free atoms' orbitals.", "dipole_and_polarisability": "ωB97M-V without its VV10 term, in PySCF, with all electrons in x2c-TZVPPall and diffuse functions. The polarisability is the electronic part alone, from the dipole in small static fields."}, "checks_against_measurements": ["On 13 measured peak cross sections of main-group molecules (etchants, CO2 and halides of Si, Ga, Ge and Sn), BEB on Hartree–Fock's levels is off by a mean of 1.54 Å² (20.6%), and it misses the limits that were set beforehand (20% in values, 50% in their differences, and 85% of those with the right sign). Its mean signed error is -9.8%, and its largest is 3.71 Å². Its differences between related molecules are 38% off, and 10 of the 11 that are clearly not zero have the right sign. On those 13, BEB on G₀W₀'s levels is off by 22.7%, and misses the limits too. On 7 more (alcohols, oxides of nitrogen and C2H2), which are too few to judge, the two are off by 12.5% and 20.6%, or 16.1% and 19.5% with a rough value for SiMe4.", "The rates, and the cross sections away from the peak, aren't checked.", "On 240 measured photoelectron bands up to 20 eV, of 50 small closed-shell molecules with no metal (matched in order), G₀W₀ is off by a mean of 0.24 eV (1.6%) and at most 1.0 eV, which passes the limit of 3% that was set beforehand. On 58 measured first bands of closed shells, many with heavy atoms, G₀W₀ is off by a mean of 0.15 eV (1.3%) and at most 0.5 eV, which passes the limit of 3% that was set beforehand. Radicals' aren't checked.", "On 16 measured polarisabilities (of hydrides, halides, three metallocenes and OsO4), ωB97M-V is off by a mean of 0.31 Å³ (3.6%), which passes the limit of 6% that was set beforehand, as do its trends. It had no case like this one, so this counts as unchecked."], "vertical_ionisation_energy_eV": {"ωB97M-V": 9.15, "PBE0-D3(BJ)": 8.96, "r²SCAN-D4": 8.86, "B2GP-PLYP-D3(BJ)": 9.16}, "Hartree–Fock_orbitals_[binding_eV,kinetic_eV,electrons]": [[10.5, 43.6, 2, "moved to the ionisation energy"], [12.2, 34.5, 2], [12.3, 27.7, 2], [12.5, 24.6, 2], [13.0, 23.5, 2], [13.3, 31.9, 4], [13.6, 30.1, 2], [14.1, 29.2, 4], [14.5, 31.6, 2], [15.2, 27.3, 4], [16.2, 25.9, 2], [16.8, 26.9, 2], [17.4, 29.1, 2], [18.0, 32.0, 2], [20.8, 38.1, 2], [25.6, 34.8, 4], [28.0, 49.4, 2], [28.9, 33.6, 2], [29.4, 29.7, 2], [32.0, 108.2, 2], [33.5, 342.7, 8], [33.8, 276.2, 2], [124.5, 166.7, 6], [180.5, 88.5, 2], [305.8, 435.9, 8], [423.2, 601.9, 2]], "BEB_cross_section_Å²": {"10 eV": 0.112, "12 eV": 0.388, "15 eV": 2.05, "20 eV": 6.73, "30 eV": 13.6, "50 eV": 19.4, "70 eV": 20.8, "100 eV": 20.4, "200 eV": 16.3, "500 eV": 9.77, "1000 eV": 6.0}, "its_peak": {"eV": 76, "Å²": 20.8}, "BEB_rate_coefficient_for_Maxwellian_electrons_m³_per_s": {"kT = 2 eV": {"value": 3.4e-16, "with_the_methods'_highest_and_lowest_ionisation_energies": [3.4e-16, 3.8e-16]}, "kT = 3 eV": {"value": 3.2e-15, "with_the_methods'_highest_and_lowest_ionisation_energies": [3.2e-15, 3.3e-15]}, "kT = 5 eV": {"value": 2.3e-14, "with_the_methods'_highest_and_lowest_ionisation_energies": [2.3e-14, 2.4e-14]}, "kT = 10 eV": {"value": 1.3e-13, "with_the_methods'_highest_and_lowest_ionisation_energies": [1.3e-13, 1.3e-13]}}, "on_G₀W₀'s_levels": {"G₀W₀_levels_[binding_eV,kinetic_eV,electrons,make-up]": [[9.4, 45.3, 2, "71% N 2p"], [11.4, 35.2, 2, "61% Cl 3p, 22% C 2p"], [11.6, 29.7, 2, "89% Cl 3p"], [11.8, 25.6, 2, "98% Cl 3p"], [12.3, 24.9, 2, "73% Cl 3p"], [12.4, 32.5, 4, "50% C 2p, 22% Cl 3p"], [12.8, 32.2, 2, "56% Cl 3p"], [13.2, 30.8, 2, "52% Cl 3p"], [13.5, 28.8, 2, "55% C 2p, 41% H 1s"], [13.6, 32.6, 2, "47% C 2p, 34% H 1s"], [14.3, 28.5, 4, "48% C 2p, 28% H 1s"], [15.2, 26.4, 2, "46% C 2p, 20% Cl 3p"], [15.6, 27.4, 2, "65% C 2p, 25% H 1s"], [16.2, 30.1, 2, "51% C 2p"], [16.6, 33.0, 2, "35% N 2p, 20% C 2p"], [18.8, 39.9, 2, "25% H 1s, 23% C 2p"], [22.7, 35.8, 4, "47% C 2s, 32% H 1s"], [24.2, 75.4, 2, "28% C 2s, 20% N 2s"], [24.5, 104.6, 2, "62% Cl 3s, 23% Ga 3d"], [25.0, 115.0, 2, "58% Cl 3s, 27% Ga 3d"], [27.2, 272.1, 4, "76% Ga 3d"], [27.4, 249.3, 2, "71% Ga 3d, 23% Cl 3s"], [27.4, 351.4, 4, "99% Ga 3d"], [28.0, 80.3, 2, "36% N 2s, 24% C 2s"], [106.5, 165.5, 6, "100% Ga 3p", "DFT's"], [157.3, 87.9, 2, "99% Ga 3s", "DFT's"], [279.9, 435.5, 8, "99% C 1s", "DFT's"], [392.2, 601.4, 2, "100% N 1s", "DFT's"]], "BEB_cross_section_Å²": {"10 eV": 0.0665, "12 eV": 0.422, "15 eV": 2.86, "20 eV": 8.22, "30 eV": 15.7, "50 eV": 21.7, "70 eV": 23.0, "100 eV": 22.4, "200 eV": 17.9, "500 eV": 10.7, "1000 eV": 6.58}, "its_peak": {"eV": 74, "Å²": 23.0}, "BEB_rate_coefficient_for_Maxwellian_electrons_m³_per_s": {"kT = 2 eV": 4.2e-16, "kT = 3 eV": 3.9e-15, "kT = 5 eV": 2.8e-14, "kT = 10 eV": 1.6e-13}, "agreement": "Its first level, at 9.44 eV, is 3% above ωB97M-V's vertical ionisation energy. Its peak is 10% above that on Hartree–Fock's levels, and its rate at kT = 3 eV is 25% above theirs."}, "in_ωB97M-V": {"dipole_moment_D": 3.08, "mean_polarisability_Å³": 16.9}, "atoms_in_ωB97X-D3(BJ)_Å": "Ga 0.000 0.000 0.000; Cl -1.847 0.528 0.914; Cl 0.786 -1.917 0.474; C 2.024 -0.176 -2.742; C 2.066 1.049 -1.818; C 2.270 2.320 -2.649; C 3.210 0.898 -0.804; N 0.780 1.173 -1.109; H 1.208 -0.074 -3.474; H 2.973 -0.290 -3.289; H 1.858 -1.098 -2.163; H 3.220 2.274 -3.203; H 1.453 2.443 -3.379; H 2.298 3.211 -1.999; H 3.244 1.770 -0.133; H 3.068 -0.006 -0.190; H 4.184 0.809 -1.312; H 0.327 2.068 -1.209", "run_times": ["ωB97X-D3(BJ) relaxations of a neutral species, with its vibrations, and its single points in four functionals and with spin–orbit coupling, and its ions at that structure, its Hartree–Fock orbitals and its dipole in small fields, in PySCF (18 atoms): 957 s on 8 vCPUs (AMD EPYC).", "ωB97X-D3(BJ) single points of a neutral and its cation, with the neutral's Hartree–Fock orbitals and G0W0 levels, in PySCF (18 atoms): 465 s on 8 vCPUs (AMD EPYC)."]}